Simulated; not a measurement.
{"formula": "CaCoO3", "space_group": "Pnma", "property": "band gap", "method": {"name": "HSE06, without phonons or spin–orbit coupling", "program": "dft", "known_error": "In our tests on 44 magnetic insulators of 3d metals, HSE06 missed the measured gap, mostly an edge of absorption, by 0.7 eV on average, and was usually too wide."}, "notes": ["Those differ slightly, which adds to the error of any difference between the runs, and can by itself fail a check.", "Whether the gap is direct is judged in the zone of the magnetic cell, which is twice as large as the crystal's primitive cell and folds its bands.", "HSE06 can hold up moments and open a false gap in a compound that is really a metal, as many with one d electron or a mixed valence are.", "The remaining notes are on the crystal's structure and ground state.", "r²SCAN+U can choose the wrong magnetic order, or give one to a crystal that really has none."], "caution": "The crystal's structure or ground state is in some doubt; see the notes after the results.", "structure": {"cell": {"a": 5.526, "b": 7.441, "c": 5.243}, "sites": [["Ca", "4c", 0.0604, 0.25, 0.4905], ["Co", "4a", 0, 0, 0], ["O", "4c", 0.4767, 0.25, 0.5841], ["O", "8d", 0.1851, 0.5383, 0.727]], "relaxed_in": "r²SCAN+U (U = 2.3 eV on Co)", "starting_structure": "a calculated one from the Open Quantum Materials Database"}, "values": {"band_gap_eV": 0.44, "gap_type": "indirect", "least_direct_gap_eV": 0.59, "sizes_of_the_largest_moments_within_atomic_spheres_μB": {"Co": 2.35, "O": 0.15}}, "ground_state": {"method": "r²SCAN+U", "program": "dft", "energy_above_hull_meV_per_atom": 102, "band_gap_eV": 0.0, "magnetic_order": "antiferromagnetic"}, "notes_on_the_results": {"notes": ["The remaining notes are on the crystal's structure and ground state.", "In its magnetic order, a distortion shifts atoms by up to 0.04 Å, which is averaged out in the structure that is given.", "The crystal comes out as a metal with its U, which suits insulators: a U favours moments, and an order of charges or orbitals that would open a gap can be missed."]}, "run_times": {"this_property": ["HSE06 single point with band energies, 2 runs (40 atoms, 40 k-points, spin-polarised): 3.6 min (bands at 5 k-points) and 3.9 min (bands at 2 k-points) on 32 vCPUs (AMD EPYC).", "PBEsol+U single point, 2 runs (40 atoms, 8 k-points, spin-polarised): 22 to 24 s each on 4 vCPUs (AMD EPYC).", "PBEsol+U search for the lowest filling of the orbitals (40 atoms, 8 k-points, spin-polarised, light settings): 2.5 min on 4 vCPUs (AMD EPYC).", "HSE06 single point with band energies (40 atoms, 40 k-points, bands at 2 k-points, spin-polarised): 11 min on 32 vCPUs (AMD EPYC).", "Together these used 10 vCPU-hours."]}}